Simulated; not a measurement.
{"material": "amorphous SiO₂/largely crystalline HfO₂ with an oxide layer of 75% Sm and 25% P", "family": "dipole layers between amorphous silica and largely crystalline hafnia", "design": {"dopant": "Sm", "codopant": "P", "share": 25}, "added_cations_1e14_per_cm2": {"P": 1.81, "Sm": 5.44}, "method": "Learned potentials made this structure. NEP89 quenched the two films, and PET-MAD relaxed them, and then, with every mass set to 25 u, melted the middle of the stack at 5000 K, held it at 3200 K for 4.5 ps, cooled it to 1400 K in 9 ps and then to 100 K, and relaxed it. r²SCAN in our DFT code at 500 eV (PAW, Γ point, dipole correction) then relaxed it for up to 12 steps, towards 0.12 eV/Å. Atoms tagged 0 stayed where the potentials put them, and those tagged 2 moved as one body. The undoped stacks' and crystalline oxides' values were calculated beforehand in our DFT code, with the same PAW files. A threshold shift is the vacuum step of a blank, which is the same stack with a layer of HfO₂, less this stack's. The learned potential is poor for open 4f shells, so it melted Y in place of Sm, and only the DFT relaxation tells the two apart. There Sm is trivalent, with its 4f electrons held in the core, so their levels are left out of the gap. In trials with P alone, no chain of bonds joined the silica to the hafnia in 3 of 16 cells. The shift of such a cell is that of two separate faces with the oxide between them, and not of a bonded gate stack.", "check_against_measurements": "This method missed its check: for six elements, differences between mean shifts were 0.32 V off, where 0.25 was allowed and predicting no change gives 0.44. That supports a large change's direction, and not its size. The other quantities are unchecked. No measured shift was compared for P. No measured shift was compared for Sm.", "limits": "There is no silicon channel, gate metal or fixed charge, and the layer was put at the interface by hand. The potentials have no explicit long-range electrostatics. PET-MAD's energies favour large dipoles more than r²SCAN's do, so it probably exaggerates differences between layers. The slab's free faces can set its gap. The melt's height is fixed by an assumed volume for each oxide, which the added thickness mostly repeats.", "note": "This is one small glass. Its step scatters from glass to glass by 0.6 to 1.2 V, depending on the layer, so only the mean of many is a prediction. A state's shares are as our DFT code divides it among the atoms, and another division would give other shares.", "caution": "Some of these results are doubtful; see the notes after them.", "zero_of_the_shifts": "The blank only adds HfO₂ to HfO₂, which should shift nothing, yet its vacuum step lies 0.26 ± 0.05 V from that of the stack with no layer, for an unknown cause. So the zero of these shifts is unsure by about that much, and those from the blank were mostly more negative than the measured ones.", "threshold_shift_of_all_cells_V": {"mean": -0.531, "standard_error": 0.08, "cells": 126, "mean_from_the_stack_with_no_layer": -0.278}, "r2SCAN": {"vacuum_step_hafnia_less_silica_eV": -2.461, "slab_gap_eV": 3.214, "highest_filled_state_shares": {"Si": 0.04, "O": 0.96, "Hf": 0.0, "Sm": 0.01, "P": 0.0}, "lowest_empty_state_shares": {"Si": 0.0, "O": 0.39, "Hf": 0.61, "Sm": 0.0, "P": 0.0}, "threshold_shift_V": 0.835, "largest_force_left_eV_per_angstrom": 0.073, "dopants": {"P": {"effective_coordination_number": 3.96, "oxygen_bond_angstrom": 1.535, "share_of_its_oxygens_on_Si": 0.25, "share_of_its_oxygens_on_Hf": 0.38}, "Sm": {"effective_coordination_number": 4.95, "oxygen_bond_angstrom": 2.303, "share_of_its_oxygens_on_Si": 0.37, "share_of_its_oxygens_on_Hf": 0.52}}, "Si_O_Si_bridges": 42, "oxygens_on_one_Si": 12, "O_O_bonds": 0}, "structure_from_the_learned_potentials": {"cell_angstrom": [10.5, 10.5, 30.0], "elements": "Si Si O O Si O O Si O Si Si Si O O O O Si Si O O O O Si O O O O O Si O Si O O O O O Si O Si O Si O O O O O O O O O Si O Si Si Si Si O Si O O O O O Si Si O O O O O O Si O O O O O O Hf O O O O O Hf O O Hf O Hf O O Hf O O O Hf Hf O Hf Hf O O Hf O O O O Hf Hf O Hf Hf Hf O O O O Hf O O O O O O O Hf O Hf Hf O O Hf O O O O Hf Hf Hf O Hf O O O O Sm O O O Sm O O O Sm O Sm P Sm Sm O O O O P O", "tags": "1001111011100101110100101010010110101001110001111110100011100001001110101122122121122222211111211212222112122221212111122211111121222121212111221111111111111111111111", "positions_angstrom": [[6.441, 5.639, 14.164], [10.06, 7.42, 6.466], [2.42, 7.739, 7.604], [3.478, 8.276, 9.983], [8.113, 9.636, 14.674], [0.742, 3.437, 9.629], [6.473, 4.361, 10.498], [6.4, 3.985, 7.012], [6.4, 0.38, 11.02], [3.291, 2.563, 11.205], [8.914, 1.318, 12.925], [7.18, 6.887, 6.16], [9.618, 8.591, 7.518], [4.648, 2.163, 11.998], [2.889, 2.609, 8.528], [0.81, 9.72, 10.448], [1.15, 2.61, 13.506], [7.84, 3.856, 9.763], [6.654, 5.325, 6.07], [7.605, 8.873, 13.328], [2.307, 5.9, 5.809], [6.117, 7.909, 5.429], [6.02, 5.662, 11.327], [0.992, 3.598, 7.002], [3.769, 3.831, 10.295], [8.722, 7.001, 5.6], [9.54, 7.971, 11.906], [6.251, 1.048, 8.576], [8.091, 9.01, 7.882], [5.787, 5.08, 12.822], [3.432, 8.661, 8.454], [2.559, 1.153, 10.675], [9.837, 3.31, 16.111], [0.709, 1.144, 8.45], [7.371, 1.845, 12.834], [4.889, 4.062, 7.582], [8.082, 7.508, 12.56], [2.571, 5.163, 8.283], [4.986, 8.916, 6.054], [0.891, 9.452, 13.151], [1.69, 0.267, 9.505], [9.347, 0.17, 11.861], [0.806, 8.001, 5.562], [0.138, 6.085, 7.227], [6.625, 2.439, 6.431], [5.461, 6.717, 14.816], [8.067, 2.189, 9.922], [7.1, 6.924, 11.409], [10.086, 2.476, 12.929], [9.01, 4.695, 10.432], [3.359, 7.159, 11.176], [2.778, 10.134, 8.447], [10.438, 9.41, 11.84], [1.266, 2.675, 8.337], [3.678, 4.028, 8.648], [6.469, 0.862, 6.951], [1.976, 6.351, 11.127], [5.912, 1.148, 12.355], [7.91, 6.332, 13.76], [7.447, 4.266, 8.211], [7.717, 10.283, 6.895], [4.834, 8.659, 7.66], [3.55, 8.438, 5.367], [7.306, 0.728, 9.746], [1.484, 5.181, 7.057], [7.299, 7.582, 7.645], [1.716, 1.287, 14.157], [8.041, 9.796, 9.332], [8.995, 0.532, 14.394], [5.354, 0.035, 6.026], [4.649, 6.234, 10.758], [2.321, 7.546, 5.99], [5.164, 9.113, 17.706], [10.29, 7.08, 19.336], [3.67, 4.419, 24.582], [6.115, 7.913, 24.629], [8.225, 0.928, 20.873], [6.435, 6.161, 22.817], [7.552, 0.913, 23.097], [2.466, 0.898, 21.034], [3.714, 6.158, 22.621], [8.094, 9.111, 18.71], [2.759, 9.8, 18.854], [8.969, 9.661, 22.62], [7.553, 4.412, 23.103], [8.923, 7.913, 24.578], [3.669, 0.914, 24.572], [2.304, 7.91, 23.099], [6.11, 0.909, 24.622], [8.92, 2.089, 17.304], [4.915, 0.938, 20.023], [0.298, 9.785, 19.767], [8.94, 9.618, 20.409], [5.292, 6.19, 18.961], [8.917, 0.915, 24.574], [1.985, 0.763, 16.833], [1.498, 8.096, 18.97], [10.217, 6.161, 24.206], [0.825, 8.421, 17.152], [2.304, 4.412, 23.103], [4.968, 9.659, 24.201], [6.434, 2.663, 22.815], [1.189, 9.662, 22.819], [6.476, 4.551, 19.113], [3.749, 9.482, 15.392], [6.114, 4.408, 24.633], [2.605, 4.456, 20.937], [8.962, 2.666, 22.621], [4.966, 6.16, 24.209], [2.3, 0.913, 23.101], [3.713, 2.669, 22.622], [9.031, 6.114, 20.525], [7.555, 7.911, 23.103], [3.779, 2.517, 20.523], [1.185, 6.16, 22.812], [7.881, 6.071, 18.88], [6.555, 4.261, 15.1], [7.961, 7.881, 20.997], [9.012, 2.829, 20.506], [8.921, 4.419, 24.579], [3.717, 9.659, 22.616], [1.184, 2.662, 22.812], [2.601, 2.452, 18.898], [2.542, 7.944, 20.938], [5.037, 4.122, 20.389], [10.236, 4.486, 20.491], [1.233, 0.82, 18.639], [10.01, 0.493, 17.278], [10.216, 9.66, 24.208], [3.864, 6.24, 20.434], [0.865, 7.909, 24.629], [0.86, 0.913, 24.63], [4.966, 2.662, 24.208], [7.862, 2.952, 18.834], [0.864, 4.409, 24.629], [7.709, 4.422, 20.955], [3.673, 7.912, 24.571], [3.891, 9.79, 20.53], [10.215, 2.662, 24.206], [5.528, 8.432, 15.789], [5.731, 3.861, 17.396], [6.418, 7.944, 18.78], [6.44, 9.66, 22.809], [8.963, 6.163, 22.62], [3.59, 7.995, 12.526], [10.361, 2.351, 19.022], [3.238, 9.909, 13.234], [5.084, 8.173, 20.422], [4.823, 2.331, 15.687], [0.983, 4.031, 14.41], [9.231, 7.405, 17.108], [5.254, 0.129, 13.363], [9.246, 8.772, 15.424], [6.973, 7.445, 16.88], [0.525, 4.814, 11.098], [7.218, 2.179, 16.259], [0.637, 10.054, 15.497], [6.032, 3.148, 16.067], [4.064, 0.514, 16.896], [1.411, 4.348, 19.059], [2.09, 3.175, 12.252], [2.52, 6.317, 18.935], [1.475, 4.346, 16.863], [6.811, 9.917, 15.552], [0.39, 4.428, 15.822], [10.167, 5.756, 15.843]]}, "structure_after_r2SCAN": {"cell_angstrom": [10.5, 10.5, 30.0], "elements": "Si Si O O Si O O Si O Si Si Si O O O O Si Si O O O O Si O O O O O Si O Si O O O O O Si O Si O Si O O O O O O O O O Si O Si Si Si Si O Si O O O O O Si Si O O O O O O Si O O O O O O Hf O O O O O Hf O O Hf O Hf O O Hf O O O Hf Hf O Hf Hf O O Hf O O O O Hf Hf O Hf Hf Hf O O O O Hf O O O O O O O Hf O Hf Hf O O Hf O O O O Hf Hf Hf O Hf O O O O Sm O O O Sm O O O Sm O Sm P Sm Sm O O O O P O", "tags": "1001111011100101110100101010010110101001110001111110100011100001001110101122122121122222211111211212222112122221212111122211111121222121212111221111111111111111111111", "positions_angstrom": [[6.71, 5.698, 14.169], [10.06, 7.42, 6.466], [2.42, 7.739, 7.604], [3.542, 8.27, 9.982], [8.259, 9.709, 14.696], [0.782, 3.427, 9.653], [6.515, 4.363, 10.524], [6.4, 3.985, 7.012], [6.474, 0.419, 11.042], [3.343, 2.563, 11.176], [9.026, 1.392, 12.914], [7.18, 6.887, 6.16], [9.618, 8.591, 7.518], [4.656, 2.065, 12.004], [2.889, 2.609, 8.528], [0.86, 9.726, 10.422], [1.273, 2.674, 13.506], [7.858, 3.862, 9.744], [6.654, 5.325, 6.07], [7.735, 8.907, 13.372], [2.307, 5.9, 5.809], [6.117, 7.909, 5.429], [6.132, 5.674, 11.374], [0.992, 3.598, 7.002], [3.847, 3.823, 10.28], [8.722, 7.001, 5.6], [9.639, 8.042, 11.876], [6.251, 1.048, 8.576], [8.091, 9.01, 7.882], [6.013, 5.069, 12.88], [3.432, 8.661, 8.454], [2.592, 1.147, 10.676], [10.138, 3.364, 16.236], [0.709, 1.144, 8.45], [7.506, 1.973, 12.776], [4.889, 4.062, 7.582], [8.209, 7.57, 12.549], [2.571, 5.163, 8.283], [4.986, 8.916, 6.054], [0.994, 9.539, 13.113], [1.704, 0.284, 9.485], [9.44, 0.241, 11.849], [0.806, 8.001, 5.562], [0.138, 6.085, 7.227], [6.625, 2.439, 6.431], [5.713, 6.775, 14.799], [8.099, 2.203, 9.885], [7.195, 6.958, 11.441], [10.209, 2.542, 12.943], [9.019, 4.737, 10.377], [3.46, 7.194, 11.218], [2.778, 10.134, 8.447], [10.522, 9.475, 11.826], [1.266, 2.675, 8.337], [3.678, 4.028, 8.648], [6.469, 0.862, 6.951], [2.071, 6.406, 11.203], [6.059, 1.225, 12.378], [8.16, 6.381, 13.728], [7.447, 4.266, 8.211], [7.717, 10.283, 6.895], [4.834, 8.659, 7.66], [3.55, 8.438, 5.367], [7.336, 0.745, 9.726], [1.484, 5.181, 7.057], [7.299, 7.582, 7.645], [1.872, 1.381, 14.179], [8.053, 9.802, 9.332], [9.085, 0.618, 14.379], [5.354, 0.035, 6.026], [4.736, 6.237, 10.862], [2.321, 7.546, 5.99], [5.269, 9.198, 17.655], [10.645, 7.047, 19.377], [3.985, 4.609, 24.695], [6.431, 8.103, 24.742], [8.456, 1.112, 21.007], [6.75, 6.352, 22.93], [7.867, 1.104, 23.21], [2.736, 1.072, 21.16], [4.03, 6.348, 22.734], [8.239, 9.289, 18.836], [2.972, 9.964, 18.956], [9.284, 9.851, 22.734], [7.868, 4.603, 23.216], [9.238, 8.104, 24.691], [3.984, 1.104, 24.686], [2.619, 8.101, 23.212], [6.426, 1.099, 24.735], [9.167, 2.181, 17.424], [5.161, 1.107, 20.131], [0.505, 9.89, 19.845], [9.15, 9.807, 20.497], [5.577, 6.354, 19.108], [9.232, 1.106, 24.687], [2.205, 0.94, 16.902], [1.749, 8.243, 19.042], [10.532, 6.351, 24.319], [1.082, 8.499, 17.229], [2.619, 4.603, 23.216], [5.284, 9.849, 24.314], [6.749, 2.854, 22.928], [1.504, 9.852, 22.932], [6.747, 4.706, 19.182], [3.864, 9.574, 15.319], [6.43, 4.598, 24.746], [2.905, 4.674, 21.038], [9.278, 2.857, 22.734], [5.281, 6.35, 24.322], [2.616, 1.103, 23.215], [4.029, 2.859, 22.736], [9.292, 6.269, 20.613], [7.87, 8.101, 23.216], [4.029, 2.687, 20.61], [1.5, 6.351, 22.925], [8.161, 6.221, 18.948], [6.978, 4.398, 15.166], [8.33, 8.048, 21.134], [9.25, 2.999, 20.605], [9.236, 4.609, 24.692], [4.032, 9.849, 22.73], [1.499, 2.852, 22.925], [2.811, 2.615, 19.012], [2.812, 8.116, 21.051], [5.328, 4.219, 20.436], [10.483, 4.617, 20.646], [1.481, 0.965, 18.703], [10.235, 0.586, 17.379], [10.531, 9.851, 24.321], [4.138, 6.446, 20.54], [1.181, 8.099, 24.742], [1.175, 1.103, 24.744], [5.281, 2.852, 24.321], [8.109, 3.108, 18.93], [1.179, 4.599, 24.742], [7.965, 4.616, 21.054], [3.988, 8.102, 24.684], [4.119, 9.981, 20.628], [10.53, 2.852, 24.319], [5.641, 8.501, 15.736], [6.026, 4.076, 17.422], [6.568, 8.137, 18.739], [6.755, 9.85, 22.922], [9.278, 6.354, 22.734], [3.737, 8.068, 12.539], [10.574, 2.462, 19.129], [3.413, 10.109, 13.017], [5.345, 8.399, 20.47], [5.11, 2.617, 15.637], [1.14, 4.087, 14.403], [9.436, 7.436, 17.152], [5.508, 0.242, 13.481], [9.412, 8.877, 15.453], [7.116, 7.549, 16.902], [0.535, 4.864, 11.163], [7.449, 2.288, 16.378], [0.911, 10.089, 15.498], [6.341, 3.334, 16.111], [4.339, 0.703, 16.764], [1.637, 4.59, 19.11], [2.191, 3.194, 12.235], [2.876, 6.541, 18.996], [1.754, 4.534, 16.821], [6.957, 9.968, 15.594], [0.623, 4.51, 15.831], [10.337, 5.797, 15.81]]}, "notes_on_the_results": {"known_limit": "Where our DFT code holds a lanthanide's 4f shell in the core, it uses pslibrary's PAW files with an added f projector. That projector was set by agreement with VASP, so a repeat in VASP isn't wholly independent. "}, "run_times": ["melt and quench of 2 cells with the learned potential PET-MAD, 64 runs (166 atoms): 2,978 to 6,451 s each on 4 vCPUs (AMD EPYC, Intel Xeon).", "r²SCAN relaxation in our DFT code, 128 runs (166 atoms): 169 to 1,270 s each on 16 vCPUs (AMD EPYC, Intel Xeon).", "HSE06 single point in our DFT code, 3 runs (166 atoms): 434 to 578 s each on 16 vCPUs (AMD EPYC)."]}